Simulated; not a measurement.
{"formula": "KBH4", "space_group": "P4_2/nmc", "property": "relaxed structure and ground state", "method": {"name": "rVV10", "program": "VASP 6.6.1", "in_general": "The crystal is relaxed with density functional theory in VASP, a plane-wave PAW code, using rVV10, a nonlocal van der Waals functional, with spin. DFT starts from a learned potential's guess (PET-MAD or PET-OMat) where that lies near the starting structure, and from the starting structure too where the guess goes far. A few collinear magnetic orders are tried wherever a moment survives, and the relaxation keeps the starting symmetry unless such an order lowers it. All this is at 0 K, for perfectly ordered crystals, without zero-point energy, spin–orbit coupling or a Hubbard U. VASP gives the energies, forces and stresses, and our own optimiser moves the atoms and the cell, with the stress corrected for the finite cutoff.", "caveats": ["At room temperature it is cubic, with its BH₄ ions oriented at random. This is the ordered tetragonal form that it takes when cold."]}, "structure": {"origin_choice": 2, "cell": {"a": 4.63, "c": 6.497}, "sites": [["K", "2a", 0.75, 0.25, 0.75], ["B", "2b", 0.75, 0.25, 0.25], ["H", "8g", 0.25, 0.5333, 0.6409]], "relaxed_in": "rVV10", "starting_structure": "a measured one, of the deuterated compound, from the Crystallography Open Database", "before_relaxation": {"space_group": "P4_2/nmc", "origin_choice": 2, "cell": {"a": 4.684, "c": 6.571}, "sites": [["K", "2a", 0.75, 0.25, 0.75], ["B", "2b", 0.75, 0.25, 0.25], ["H", "8g", 0.25, 0.54, 0.644]]}}, "values": {"volume_Å3_per_atom": 11.61, "density_g_per_cm3": 1.29, "formation_energy_eV_per_atom": -0.451, "band_gap_eV": 5.85, "least_direct_gap_eV": 5.87, "magnetic_order": "none"}, "measured": ["Measured at an unlisted temperature: a = 4.684 Å and c = 6.571 Å (Renaudin et al., Journal of Alloys and Compounds 375, 98, 2004; COD 1533050). That crystal had deuterium in place of hydrogen. The relaxed volume is 3.4% smaller. In the measured cell, the relaxed fractional coordinates put every atom within 0.04 Å of its measured place."], "notes_on_the_results": {"notes": ["Relaxed KBH₄: space group P4_2/nmc, 12 atoms in the primitive cell, 11.61 Å³ per atom, 1.29 g/cm³", "Neighbours: K has 12 H (4 at 2.73 and 8 at 2.75 Å). B has 4 H at 1.23 Å. H has 1 B at 1.23 Å and 3 K (1 at 2.73 and 2 at 2.75 Å).", "Formation energy: −0.451 eV per atom, from bcc K (space group Im-3m), α-rhombohedral B (space group R-3m) and H₂ molecules.", "Magnetism: no moments survive from a start with parallel spins.", "Band gap (rVV10): 5.85 eV, indirect, from Γ to M. The least direct gap is 5.87 eV, at a point near k = (0, 0, 0.18). Here k is in the reciprocal axes of the conventional cell."]}, "run_times": {"this_calculation": ["VASP, rVV10 single point, 2 runs (12 atoms): 23 s (150 k-points) and 25 s (36 k-points, spin-polarised, light settings) on 16 vCPUs (AMD EPYC).", "The learned potential PET-OMat, finite-difference Hessian to precondition DFT's relaxation (12 atoms): 8 s on 4 vCPUs (AMD EPYC).", "VASP, rVV10 relaxation (12 atoms, 36 k-points, 4 steps): 55 s on 16 vCPUs (AMD EPYC).", "VASP, rVV10 single point with band energies (12 atoms, 64 k-points, bands at 94 k-points): 44 s on 16 vCPUs (AMD EPYC).", "Together these used 40 vCPU-minutes."]}}